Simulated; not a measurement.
{"formula": "Sr2SeS", "space_group": "R-3m", "property": "Seebeck coefficient against doping and temperature", "of": {"carriers": "electrons"}, "method": {"name": "Boltzmann equation at a constant relaxation time, on HSE06's bands with spin–orbit coupling, as our own script fitted them to its levels and r²SCAN's", "program": "The DFT code and BoltzTraP2 26.3.1", "known_error": "In our only tests with gaps over 1 eV in r²SCAN, on three oxides and TiCoSb, whose gaps reach 2.2 eV, it fell short of all 14 measured coefficients, typically by a third."}, "notes": ["BoltzTraP2 interpolated the bands from 220 k-points that symmetry leaves distinct, and misses further points near the edges by about 1 meV.", "Each mass is that of one parabolic band with as many electrons and the same conductivity or Seebeck coefficient.", "The values without an axis are for grains of all orientations side by side.", "While one sign of carrier conducts, the coefficient depends on how the relaxation time changes with energy, and not on its length. The second set of values has scattering in proportion to the density of states, which in doped crystals missed measurements by more, nearly always falling short, and sometimes had the wrong sign.", "The highest power factor is sought among the dopings of 10¹⁷ to 10²¹ per cm³ that give the coefficient the carriers' own sign, and leave the Fermi level within 0.5 eV of the gap.", "Doping only moves the Fermi level in the static crystal's bands, which is crude at 10²¹ per cm³. Phonon drag and polarons are left out, and whether the crystal can be so doped or so heated isn't calculated.", "The remaining notes are on the crystal's structure and ground state.", "The gap in r²SCAN+rVV10 is typically 20 to 30% too narrow, by our tests."], "values": {"net_doping_per_cm3": [1e+18, 1e+19, 1e+20, 1e+21], "seebeck_coefficient_microvolt_per_K": {"300 K": [-490, -295, -121, -30], "600 K": [-580, -383, -194, -60], "900 K": [-633, -435, -242, -87]}, "seebeck_coefficient_with_scattering_by_density_of_states_microvolt_per_K": {"300 K": [-441, -248, -89, -18], "600 K": [-533, -336, -153, -37], "900 K": [-585, -388, -198, -57]}, "seebeck_coefficient_by_axis_microvolt_per_K": {"a": {"300 K": [-490, -295, -121, -30], "600 K": [-580, -383, -194, -59], "900 K": [-633, -436, -242, -87]}, "c": {"300 K": [-490, -295, -121, -30], "600 K": [-580, -383, -194, -60], "900 K": [-633, -435, -242, -87]}}, "conductivity_over_relaxation_time_1e18_per_ohm_m_s": {"300 K": [0.071, 0.7, 7.0, 64], "600 K": [0.069, 0.69, 6.9, 64], "900 K": [0.068, 0.68, 6.7, 63]}, "conductivity_over_relaxation_time_by_axis_1e18_per_ohm_m_s": {"a": {"300 K": [0.071, 0.71, 7.0, 64], "600 K": [0.069, 0.69, 6.9, 64], "900 K": [0.068, 0.68, 6.7, 63]}, "c": {"300 K": [0.07, 0.7, 7.0, 64], "600 K": [0.069, 0.69, 6.8, 64], "900 K": [0.068, 0.68, 6.7, 63]}}, "fermi_level_above_the_conduction_band_bottom_eV": {"300 K": [-0.08, -0.02, 0.07, 0.35], "600 K": [-0.22, -0.1, 0.04, 0.35], "900 K": [-0.38, -0.2, 0.0, 0.34]}, "conductivity_mass_in_electron_masses": {"300 K": [0.4, 0.4, 0.4, 0.44], "600 K": [0.41, 0.41, 0.41, 0.44], "900 K": [0.42, 0.42, 0.42, 0.44]}, "seebeck_mass_in_electron_masses": {"300 K": [0.98, 0.98, 0.98, 1.0], "600 K": [0.98, 0.98, 0.98, 1.0], "900 K": [0.98, 0.99, 0.99, 1.0]}, "highest_power_factor_over_relaxation_time_1e10_W_per_m_K2_s": {"300 K": 10, "600 K": 28, "900 K": 51}, "doping_at_that_power_factor_per_cm3": {"300 K": 9e+19, "600 K": 2e+20, "900 K": 4e+20}, "seebeck_coefficient_at_that_power_factor_microvolt_per_K": {"300 K": -131, "600 K": -134, "900 K": -132}, "gap_of_these_bands_eV": 3.05}, "structure": {"cell": {"a": 4.332, "c": 21.243}, "sites": [["Sr", "6c", 0, 0, 0.2473], ["Se", "3a", 0, 0, 0], ["S", "3b", 0, 0, 0.5]], "relaxed_in": "r²SCAN+rVV10", "starting_structure": "a calculated one from the Materials Project"}, "ground_state": {"method": "r²SCAN+rVV10", "program": "dft", "energy_above_hull_meV_per_atom": 6, "magnetic_order": "none"}, "notes_on_the_results": {"notes": ["The bands are r²SCAN's, corrected by a fit to HSE06's own levels at 56 k-points. Near the edges the fit misses a point that is left out of it by about 1 meV, on average.", "The bands have a gap of 3.05 eV, against a gap of 2.59 eV in r²SCAN with spin–orbit coupling.", "Within 0.3 eV of their bottom, the conduction bands have minima at the zone-boundary point k = (0, 0.5, 1) (3 valleys). Here k is in the reciprocal axes of the conventional cell. Valleys with a barrier of under 15 meV between them count as one."]}, "run_times": {"this_property": ["r²SCAN single point, 2 runs (4 atoms): 5 s (108 k-points) and 9 s (392 k-points) on 4 vCPUs (AMD EPYC).", "r²SCAN single point with band energies, 2 runs (4 atoms, 108 k-points): 5 s (bands at 8 k-points) and 9 s (bands at 68 k-points) on 4 vCPUs (AMD EPYC).", "r²SCAN+SOC single point with band energies, 2 runs (4 atoms, 108 k-points): 6 s (bands at 8 k-points) and 9 s (bands at 48 k-points) on 4 vCPUs (AMD EPYC).", "r²SCAN+SOC single point with band energies, 2 runs (4 atoms, 108 k-points): 6 s (bands at 90 k-points) and 8 s (bands at 122 k-points) on 16 vCPUs.", "Gaussian-process model of a hybrid's correction to the bands, 3 runs: 1 s each on 4 vCPUs (Intel Xeon), summing to 3 s.", "HSE06+SOC single point with band energies, 2 runs (4 atoms, 49 k-points, light settings): 33 s (bands at 20 k-points) and 35 s (bands at 28 k-points) on 16 vCPUs.", "BoltzTraP2, band interpolation and Boltzmann transport (4 atoms, 5 bands, 220 irreducible k-points): 5 s on 4 vCPUs (Intel Xeon).", "BoltzTraP2, band interpolation and search for valleys (4 atoms, 5 bands, 220 irreducible k-points): 3 s on 4 vCPUs (Intel Xeon).", "Together these used 25 vCPU-minutes."]}}